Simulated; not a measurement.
{"property": "adsorption energy", "adsorbate": "SiH4", "adsorbate_name": "silane", "adsorbate_formula": "H4Si", "surface": "bare NiO(100)", "series": ["Adsorption of the hydrides of Si, P, S and Cl on bare NiO(100), changing the element", "Adsorption of the chlorosilanes on bare NiO(100), changing the number of Cl", "Adsorption of SiH4 on bare oxides, changing the oxide"], "definition": "The energy of the slab with one adsorbate, less those of the relaxed clean slab and the free adsorbate, so that a negative one means binding. It has no zero-point, thermal or spin–orbit term.", "method": "Plane-wave PAW DFT, with a dipole correction and Gaussian smearing of 0.01 eV, extrapolated to none. r²SCAN+rVV10 relaxed the slabs at a cutoff of 570 eV with the Γ point. rev-vdW-DF2, RPBE-D3 and HSE06-D3 are self-consistent single points on those structures, at 510 eV. D3 is the dftd3 library's, with zero damping for RPBE and Becke–Johnson damping for HSE06. The free adsorbate is in a box, at Γ. The DFT code's cutoffs are the middle of a smooth edge, and its single points have its search for lower electronic states. Its runs with the adsorbate are spin-polarised, with a free moment.", "slab": "The slab was cut from the bulk crystal, with 3 planes, of which the lowest is held. Its (111) planes of Ni have opposed moments, and the lattice is cubic, at that state's relaxed volume. Its back is bare and relaxed. Its cell has 48 Ni and 48 O, and one adsorbate on one side, which is 0.73 per nm².", "search": "The learned potential PET-MAD with D3, the learned potential PET-OMat with D3 and another learned potential proposed poses from 288 starts and 96 further moves. DFT took a few steps in 10 trials, and went on to relax 4. The search was for the whole molecule, and didn't look for its reactions, whose products may lie much lower. Starts were put in contact, so a barrier may lie between the gas and a structure here.", "known_errors": "Against 25 measured energies of small molecules on bare MgO, TiO₂ and ZnO, r²SCAN+rVV10 passed our check. It missed them by 0.12 eV on average (20% of their mean), always binding too strongly, and changes between like cases by 0.08 eV (23%). The other methods' errors in the energies were 9% in rev-vdW-DF2, 17% in RPBE-D3, 24% in HSE06-D3 and 19% in ωB97M-V. None of those adsorbates had Si, so this case counts as unchecked. In 76 adsorptions of molecules on silicon and, less often, its oxide and nitride, mostly weak ones, the mean differences from our values corrected to CCSD(T) were 8% (0.05 eV) for r²SCAN+rVV10, 10% for rev-vdW-DF2, 12% for ωB97M-V, 15% for RPBE-D3 and 17% for HSE06-D3. In 70 random cases, two searches that were at least as thorough as this one differed by over 0.05 eV in five (by up to 1.2 eV, or about 50%), and in a sixth only one of them found a minimum with the molecule whole. So a lower structure is missed in a few per cent or more. In 25 cases, 1.3 to 2 times the area moved the energy by 0.02 eV on average (1%), and 0.19 at most. In 27 cases on nine crystalline faces, a slab half as thick again moved it by 0.01 eV on average (1%) and 0.08 at most, but on rutile TiO₂(110) the thickness moved it by up to 0.3 eV (12%).", "notes": ["No Hubbard U is applied to Ni."], "adsorption_energy_eV": {"r²SCAN+rVV10": -0.86, "rev-vdW-DF2": -0.77, "RPBE-D3": -0.66, "HSE06-D3": -0.8}, "agreement": "The 4 functionals agree on the sign. They span 0.20 eV, or 23% of r²SCAN+rVV10's value.", "log10_of_the_desorption_rate_per_s": {"about": "Only an estimate, which takes the binding energy for the barrier. Its prefactor of 1e15 per second is assumed, and could be off by two or three powers of ten. Each 0.1 eV of error in the energy is about another, and r²SCAN+rVV10 mostly binds too strongly, so the true rate is probably higher, and may lie outside the range. A reaction may come first.", "150 °C": {"r²SCAN+rVV10": 5, "range_over_the_functionals": [5, 7]}, "300 °C": {"r²SCAN+rVV10": 7, "range_over_the_functionals": [7, 9]}}, "in_r²SCAN+rVV10": {"geometry": {"about": "A bond here is a distance within 0.4 Å of the sum of two covalent radii, or 0.3 Å with H.", "binding": "Its Si is bonded to 1 Ni and 1 O of the surface; 2 of its H are each bonded to 1 Ni of the surface.", "bonds_to_the_surface": {"adsorbate Si (which had bonds to 4 H) to surface O (which had bonds to 5 Ni)": {"ang": [1.7], "bond_index_ICOBI": [0.66]}, "adsorbate H (which had bonds to 1 Si) to surface Ni (which had bonds to 5 O)": {"ang": [1.72, 1.72], "bond_index_ICOBI": [0.2, 0.2]}, "adsorbate Si (which had bonds to 4 H) to surface Ni (which had bonds to 5 O)": {"ang": [2.68], "bond_index_ICOBI": [0.06]}}, "height_of_its_lowest_Si_over_the_outermost_Ni_and_O_ang": 1.79, "its_most_changed_bonds_free_and_adsorbed_ang": {"Si–H": [[1.481, 1.661], [1.481, 1.661], [1.481, 1.522], [1.481, 1.491]]}, "largest_move_in_the_slab_but_for_H_ang": {"O": 0.15}, "shortest_distance_to_its_periodic_images_ang": 9.47}, "parts_of_the_energy_eV": {"straining_the_slab": 0.48, "straining_the_adsorbate": 2.55, "joining_the_two_in_those_shapes": -3.89}, "rVV10's_term_within_the_whole_eV": -0.26, "bader_charges_e": {"net_on_the_adsorbate's_atoms": 0.3, "at_its_closest_bonds_before_and_after": {"surface O (which had bonds to 5 Ni)": [-1.25, -1.49], "adsorbate H (which had bonds to 1 Si)": [-0.69, -0.62], "adsorbate Si (which had bonds to 4 H)": [2.77, 2.89], "surface Ni (which had bonds to 5 O)": [1.25, 1.19]}}, "dipole_of_the_free_adsorbate_debye": 0.0, "shift_of_the_vacuum_level_on_adsorption_eV": 0.21, "moments_muB": {"free_adsorbate": 0.0, "clean_slab": 0.0, "slab_with_the_adsorbate": 0.0, "of_which_on_the_adsorbate_by_hirshfeld": 0.02, "sum_of_the_slab's_atoms'_sizes_clean_and_covered": [77.9, 77.9]}, "vibrations": {"about": "Harmonic and unscaled. The slab is fixed but for atoms bonded to the adsorbate (unless 6.5 or more times as heavy as their partner), so some modes are partly the slab's. The zero-point change is with all of it fixed. The adsorbed list has only modes with over 12% of their kinetic energy on the adsorbate, so it may lack the Si–O stretching against the surface, in which mostly the slab's lighter atom moves. Modes against the surface are rough, and those under 100 cm⁻¹ aren't listed.", "free_per_cm": [2243, 2243, 2242, 2233, 977, 977, 908, 907, 907], "adsorbed_per_cm": [2150, 1989, 1443, 1420, 1374, 1370, 1040, 901, 763, 711, 702, 520, 467, 372, 266, 206, 205, 114], "change_of_zero_point_energy_on_adsorption_eV": 0.07}, "other_relaxed_structures": [{"binding": "Its Si is bonded to 2 Ni and 1 O of the surface; 2 of its H are each bonded to 1 Ni of the surface.", "closest_bonds": ["adsorbate Si (which had bonds to 4 H) to surface O (which had bonds to 5 Ni), 1.90 Å", "adsorbate H (which had bonds to 1 Si) to surface Ni (which had bonds to 5 O), 1.71 Å"], "energy_from_the_same_zero_eV": -0.63}, {"binding": "Its H is near enough to the surface's Ni for a long or partial bond.", "closest_bonds": ["adsorbate H (which had bonds to 1 Si) to surface Ni (which had bonds to 5 O), 1.90 Å"], "energy_from_the_same_zero_eV": -0.59}], "structure": {"about": "In Å, from the slab's nearest atom, with z along the outward normal.", "cell_ang": [[11.737, 0.0, 0.0], [0.0, 11.737, 0.0], [0.0, 0.0, 21.0]], "adsorbate": ["Si 0.20 0.20 1.67", "H 1.25 1.26 1.93", "H -1.02 1.33 1.65", "H -0.52 -0.52 2.77", "H 1.33 -1.01 1.65"], "nearest_atoms_of_the_slab": ["O 0.00 0.00 0.00", "Ni -1.43 1.58 0.00", "Ni 1.59 -1.43 0.00", "Ni 1.63 1.62 -0.09", "O 3.03 0.11 -0.14", "O 0.11 3.02 -0.14", "O -2.89 0.04 -0.12", "O 0.04 -2.88 -0.12", "Ni -1.49 -1.49 -0.15", "O 3.02 -2.88 -0.12", "O -2.88 3.03 -0.12", "O 3.04 3.04 -0.12", "Ni 4.47 -1.39 -0.13", "Ni -1.39 4.47 -0.13", "Ni -4.33 1.54 -0.13", "Ni 1.53 -4.33 -0.13", "O 1.54 -1.39 -2.15", "O -1.38 1.53 -2.15", "Ni 1.54 4.49 -0.14", "Ni 4.49 1.55 -0.13", "Ni 0.08 0.07 -2.19"]}}, "orbital_levels_from_the_vacuum_eV": {"about": "A thin slab's edges differ from a thick crystal's, and may be those of either face. An empty level within 1.2 eV of the vacuum is left out.", "r²SCAN+rVV10": {"clean_slab_over_the_whole_zone": {"highest_filled": -4.78, "lowest_empty": -2.9}, "free_adsorbate": {"highest_filled": -8.83}, "with_the_adsorbate_on_the_mesh": {"highest_filled": -4.97, "lowest_empty": -3.17, "shares_of_those_on_the_adsorbate": [0.01, 0.03]}}, "HSE06": {"clean_slab_over_the_whole_zone": {"highest_filled": -5.59, "lowest_empty": -2.0}, "free_adsorbate": {"highest_filled": -9.45}, "with_the_adsorbate_on_the_mesh": {"highest_filled": -5.86, "lowest_empty": -2.22, "shares_of_those_on_the_adsorbate": [0.0, 0.05]}}}, "runs_below": "They are those on the slab with its adsorbate, and any that ran out of memory. The references' had like inputs, and are left out with their warnings. The first steps were stopped after six on purpose, which the DFT code can call a failure.", "run_times": ["relaxations with a learned potential, and not DFT (101 atoms): 16 s on one shared H100.", "search for poses with the learned potential PET-MAD-S 1.6.0 and D3 (101 atoms): 822 s on 16 vCPUs (AMD EPYC).", "search for poses with the learned potential PET-OMat-S 1.0.0 and D3 (101 atoms): 479 s on 16 vCPUs (AMD EPYC).", "r²SCAN+rVV10 first steps from several poses in the DFT code, 3 runs (101 atoms): 403 to 776 s each on 8 vCPUs (AMD EPYC).", "r²SCAN+rVV10 relaxation, 2 runs (101 atoms): 87 to 196 s each on 8 vCPUs (AMD EPYC).", "r²SCAN+rVV10 forces at displaced structures, for vibrations, in the DFT code (101 atoms): 3,214 s on 8 vCPUs (AMD EPYC).", "r²SCAN+rVV10 single point, 3 runs (101 atoms): 300 to 564 s each on 8 vCPUs (AMD EPYC).", "rev-vdW-DF2 and RPBE single points (101 atoms): 476 s on 8 vCPUs (AMD EPYC).", "HSE06 single point (101 atoms): 27 s on one H200."]}